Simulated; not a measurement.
{"formula": "AgSnO(PO4)", "space_group": "C2/c", "property": "lattice thermal conductivity", "of": {"temperature_K": 600}, "method": {"name": "the phonons' Boltzmann equation with three-phonon, four-phonon and isotope scattering, and wave-like tunnelling between branches, on forces from r²SCAN", "program": "The DFT code, phono3py 4.13 and FourPhonon 1.3, with our own scripts for the force constants", "known_error": "In our test of r²SCAN near 300 K on 7 crystals with such strongly damped phonons, it was typically a factor of 1.4 from the measured value, and mostly too low."}, "notes": ["The crystal is taken as perfectly ordered, and any mixing of its elements on one kind of site, as in a solid solution, would usually lower the conductivity, and greatly if their masses differ widely.", "The conductivity is a mean over directions, for the perfect lattice as it is at 0 K, whether or not that survives to this temperature.", "The force constants were fitted to the forces in 86 randomly displaced supercells, with Born charges found by perturbation theory with r²SCAN.", "The strongest bonds set the cubic forces' share, which says little of a loosely held atom.", "The carriers' medians are weighted by the heat that each mode carries, and that of the free path needn't be the product of the other two. These medians follow whichever modes still carry the heat, so more scattering can raise them.", "Branches are counted from the lowest at each wavevector.", "The phonons' mesh has 490 wavevectors, and a listed mode's share of the heat is that of all its equivalent wavevectors together. The modes nearest Γ also stand for the longer waves that the mesh misses, so their shares, and those of the lowest frequencies, depend on the mesh. The four-phonon rates are sampled at random, so the lifetime and share of a mode that is scattered mostly that way can be far off.", "Tunnelling between branches is in the conductivity, and is left out of the shares of the heat and of the medians.", "Wavevectors q are in the reciprocal axes of the conventional cell.", "The values leave out spin–orbit coupling.", "The remaining notes are on the crystal's structure and ground state.", "r²SCAN puts Cu's and Ag's filled d levels too high, so such a compound's gap is typically 0.8 to 1.5 eV too narrow, and can close."], "caution": "Some of these results are doubtful; see the notes after them.", "values": {"conductivity_W_per_m_K": 1.4, "conductivity_by_axis_W_per_m_K": {"a": 1.2, "b": 1.5, "c": 1.3}, "principal_conductivities_W_per_m_K": [1.2, 1.4, 1.5], "isotopically_pure_conductivity_W_per_m_K": 1.4, "conductivity_in_100_nm_grains_W_per_m_K": 1.3, "conductivity_by_axis_within_one_100_nm_grain_W_per_m_K": {"a": 1.1, "b": 1.4, "c": 1.3}, "frequency_below_which_heat_is_carried_in_100_nm_grains_cm-1": {"50%": 100, "90%": 511}, "percent_of_heat_by_the_lowest_three_branches_in_100_nm_grains": 28, "lattice_thermal_diffusivity_mm2_per_s": 0.46, "isochoric_heat_capacity_MJ_per_m3_K": 2.96, "heat_carriers": {"median_free_path_nm": 1.8, "median_speed_km_per_s": 2.1, "median_lifetime_ps": 0.88, "percent_of_heat_capacity_that_carries_half_the_heat": 3.5}, "frequency_below_which_heat_is_carried_cm-1": {"50%": 93, "90%": 476}, "percent_of_heat_by_frequency_cm-1": {"0 to 100": 53, "100 to 200": 23, "200 to 300": 10, "300 to 400": 2, "400 to 500": 2, "500 to 600": 3, "600 to 700": 0, "700 to 800": 3, "over 800": 4}, "percent_of_heat_by_branch": {"1": 7, "2": 17, "3": 8, "4": 5, "5": 11, "6": 6, "7 to 48": 46}, "modes_that_carry_the_most_heat": [{"branch": 2, "at": "q = (0, 0, 1/7)", "equivalent_wavevectors": 2, "frequency_cm-1": 25, "speed_km_per_s": 3.8, "lifetime_ps": 14, "percent_of_heat": 3.6}, {"branch": 2, "at": "q = (1/7, 0, 0)", "equivalent_wavevectors": 2, "frequency_cm-1": 21, "speed_km_per_s": 2.7, "lifetime_ps": 22, "percent_of_heat": 2.8}, {"branch": 2, "at": "q = (0, 1/5, 0)", "equivalent_wavevectors": 2, "frequency_cm-1": 20, "speed_km_per_s": 2.5, "lifetime_ps": 20, "percent_of_heat": 2.5}, {"branch": 2, "at": "q = (0, 1/5, 1/7)", "equivalent_wavevectors": 4, "frequency_cm-1": 32, "speed_km_per_s": 2.8, "lifetime_ps": 7.9, "percent_of_heat": 2.0}, {"branch": 2, "at": "q = (1/7, 1/5, 0)", "equivalent_wavevectors": 4, "frequency_cm-1": 37, "speed_km_per_s": 3.4, "lifetime_ps": 4.6, "percent_of_heat": 1.7}, {"branch": 5, "at": "q = (1/7, 1/5, 0)", "equivalent_wavevectors": 4, "frequency_cm-1": 61, "speed_km_per_s": 5.2, "lifetime_ps": 1.9, "percent_of_heat": 1.5}, {"branch": 1, "at": "q = (1/7, 0, −1/7)", "equivalent_wavevectors": 2, "frequency_cm-1": 14, "speed_km_per_s": 2.3, "lifetime_ps": 15, "percent_of_heat": 1.4}, {"branch": 2, "at": "q = (1/7, 0, −1/7)", "equivalent_wavevectors": 2, "frequency_cm-1": 26, "speed_km_per_s": 4.0, "lifetime_ps": 3.9, "percent_of_heat": 1.1}], "heat_capacity_weighted_anharmonic_linewidth_percent_of_frequency": 6.7, "that_linewidth_without_four_phonon_scattering_percent": 4.2, "cubic_forces_at_classical_thermal_displacements_percent_of_harmonic": 20, "four_phonon_percent_of_heat_carrying_phonons_scattering": 31, "tunnelling_percent_of_conductivity": 37}, "structure": {"cell": {"a": 6.944, "b": 8.795, "c": 7.253, "beta": 116.1}, "sites": [["Ag", "4e", 0, 0.3363, 0.25], ["Sn", "4a", 0, 0, 0], ["P", "4e", 0, 0.6818, 0.25], ["O", "4e", 0, 0.0827, 0.25], ["O", "8f", 0.0905, 0.2173, 0.6317], ["O", "8f", 0.1779, 0.4233, 0.9006]], "relaxed_in": "r²SCAN", "starting_structure": "a calculated one from the Alexandria database"}, "ground_state": {"method": "r²SCAN", "program": "dft", "energy_above_hull_meV_per_atom": 30, "magnetic_order": "none"}, "notes_on_the_results": {"notes": ["The direction of the lowest principal value lies 18° from a.", "The conductivity would be 44% higher without four-phonon scattering, and 1% lower in the relaxation-time approximation.", "Our own correction for the longest sound waves, which phono3py's mesh samples poorly, gives 6% of the conductivity.", "The grains' walls are taken to scatter every phonon. The conductivity in grains includes 0.50 W/(m K) of tunnelling, which was calculated again with the walls' scattering added to the modes' widths. The values by axis within one grain include tunnelling.", "Tunnelling isn't calculated again for the mean values without four-phonon scattering and with one isotope of each element, but is held at 0.50 W/(m K).", "By the fitted force constants, the lowest optical mode at Γ is 41 cm⁻¹, moving the atoms mostly along c, with 97% of its kinetic energy on Ag; and the lowest mode of the waves that double the cell, at q = (1/2, 1/2, 0), is 28 cm⁻¹, moving the atoms mostly along c, with 82% of its kinetic energy on Ag and 11% on Sn. Under 40 cm⁻¹ the fit can be off by tens of cm⁻¹, and can hide a weak instability. A mode can be low because its atoms are heavy, so these shares needn't show which atom is held most loosely.", "At 600 K its phonons are strongly damped. Heat then also shifts their frequencies, which is left out, and can change the value by a third or more.", "A separate calculation of its harmonic spectrum, by frozen waves, found no imaginary mode at its own wavevectors."]}, "run_times": {"this_property": ["Drawing of randomly displaced supercells: 2 s on 4 vCPUs (AMD EPYC).", "r²SCAN single point, 88 runs: from 9 s (48 atoms, 12 k-points) to 36 s (80 atoms, 24 k-points) on 16 vCPUs (AMD EPYC), summing to 23 min.", "r²SCAN single point, 2 runs (48 atoms, 9 k-points): 17 to 18 s each on 4 vCPUs (AMD EPYC).", "r²SCAN DFPT permittivity and Born charges with their ground state (16 atoms, 84 k-points, further k-points of its own for the field's response): 51 s on 16 vCPUs (AMD EPYC).", "phono3py and FourPhonon, phonon Boltzmann transport with three-phonon scattering and randomly sampled four-phonon processes, after a fit of force constants to given forces (16 atoms, 490 three-phonon q-points): 7.2 min on 16 vCPUs (AMD EPYC).", "Together these used 8.3 vCPU-hours."]}}